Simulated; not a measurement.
{"property": "core-level binding energies and their shifts (XPS)", "surface": "hydroxylated monoclinic ZrO₂(-111), with 4.5 bridging OH per nm²", "species": "Ru(EtCp)2 (bis(ethylcyclopentadienyl)ruthenium), adsorbed whole. 1 of its C is bonded to 1 Zr of the surface.", "structure_from": "r²SCAN+rVV10 in our DFT code relaxed it, after a search with a learned potential. It's the lowest structure found in which the adsorbate stays whole, and its reactions, which may lead lower, weren't searched for. In that functional it lies at -1.06 eV from the clean slab and the free adsorbate.", "series": ["Core levels after adsorption of compounds of Ru on hydroxylated monoclinic ZrO₂(-111), with 4.5 bridging OH per nm², changing the ligands", "Core levels after adsorption of Ru(EtCp)2 on hydroxylated crystalline oxides, changing the oxide", "Core levels after adsorption of Ru(EtCp)2 on monoclinic ZrO₂(-111), changing how the surface is ended"], "slab": "The slab was cut from the bulk crystal, with 3 trilayers, of which the lowest is held. Water was split on it, at places that were sought with the learned potential PET-MAD and ranked in r²SCAN+rVV10. Its back has the same ending, which is held too. Here its cell has 30 H, 78 O, 36 Zr, Ru and 14 C in all, on 1.33 nm², which makes 0.75 of the added species per nm². Every OH bridges two Zr, whereas half of those on the like face of HfO₂ are terminal, so the two differ in their sites as well as their cation.", "definition": "A binding energy is the energy that takes one electron out of that atom's core shell, with the other electrons relaxed and the nuclei held, as in the main line of an X-ray photoelectron spectrum (XPS). It counts from the clean face's vacuum level, with the substrate's own lines held where they are on the clean face, as spectra are aligned in practice. A measured spectrum counts from the sample's Fermi level, and so lies several eV lower, so it's the distances between the lines here, the substrate's included, that compare with one. A shift is this line less the other, so that a positive one is a higher binding energy. Its initial-state part is the change in the depth of the shell's Kohn–Sham level without a hole, and its final-state part is the rest, which is negative where the hole is better screened. Satellites, multiplets and vibrations are left out.", "method": "Plane-wave PAW DFT in VASP 6.6.1, in r²SCAN, HSE06 and PBEsol, all on that one structure, with a cutoff of 450 eV, real-space projectors, Gaussian smearing of 0.05 eV, the Γ point, and the Coulomb kernel cut off across the vacuum. The PAW files are H, O, Zr_sv, Ru and C. Each energy is the difference of two self-consistent total energies, with and without the hole (ΔSCF). The hole is spherical and has no spin, and the rest of the core is frozen. The runs have no spin. The electron leaves the slab. Our own classical correction turns the thin slab, with a hole in every cell, into a thick solid with one hole. It treats the hole as a charge in a layered dielectric (after Komsa and Pasquarello, Phys. Rev. Lett. 110, 095505, 2013), whose permittivity is the slab's own answer to a field in r²SCAN. With a hole the bands' fillings are held, with few or no empty bands, so VASP's warnings of too few bands and of their order are expected. The energy is minimised until a step gains under 3 meV, or for at most 16 steps (twice, if those still gain over 30), in PBEsol from the ground state's orbitals, and then in each other functional from the last one's. That aims at the state which grows out of the ground state, though where the hole pulls an empty level down, electrons can drift into it. Charges are Bader's, from critic2, and count the hole's own. They're only a rough guide to a shift, since a hole makes its atom's basin swell, and the border between two atoms of one element moves easily. So a species' gain of Bader electrons overstates what the hole draws from the slab, most of all where its atom is bonded to the surface. A bond here is a distance within about 0.4 Å of the sum of two covalent radii.", "scale": "The calculation gives only differences, so each functional is made to match one measured line of each element, which no shift depends on: Ru 3d5/2 at 280 eV from the Fermi level in ruthenium (as given by the X-Ray Data Booklet), with HSE06 made to match r²SCAN on RuCp2 gas instead; C 1s at 290.84 eV in CH4 gas (as given by Wang and Chong, 2025); Zr 3d5/2 at 178.8 eV from the Fermi level in zirconium (as given by the X-Ray Data Booklet), with HSE06 made to match r²SCAN on ZrCl4 gas instead; O 1s at 539.9 eV in H2O gas (as given by Ozaki et al., 2016). ", "known_errors": "Our lab check was on OH, water and small molecules on oxides, half of them on TiO₂. r²SCAN missed 14 measured shifts between two lines of one element in one sample by 0.30 eV on average, or 11% of their mean size (HSE06 by 0.31 eV and PBEsol by 0.29 eV), and by 1.1 at most, and had the right sign in 14 of the 14 of 0.2 eV or more. It missed 4 distances between lines of unlike elements by 0.34 eV on average, or 0.16% (HSE06 by 0.26 eV and PBEsol by 0.53 eV), and by 0.5 at most. That met our own marks. It had no case like this one, with such a species on this sort of substrate, so these values' errors may be larger. A transition metal's own line in a compound is less sure: r²SCAN missed 6 measured shifts of Ti, Cr, Fe and Co between gases by 0.45 eV on average, or 18% (HSE06 by 0.30 eV). The scale of Ru and Zr is set in a metallic crystal, and carries over to other materials less well. On such scales r²SCAN's binding energies of gases were off from measurements by -0.1 to +0.1 eV for Sn, -1.2 to -0.3 eV for Ti, -1.1 to -0.3 eV for Cr, +0.3 to +0.4 eV for Fe and +0.2 to +0.9 eV for Co (at most 0.3%), and no other element was tested. A distance between such a line and another element's has that error too, and shifts between like compounds should be surer. On the molecules by which we chose the PAW files, r²SCAN's shifts differed on average from those of all-electron PySCF, whose whole core relaxes, by 0.34 eV for Ru (5%; 3 molecules; 0.07 eV in the final-state part alone), 0.05 eV for C (1%; 10 molecules; 0.03 eV in the final-state part alone), 0.05 eV for Zr (2%; 4 molecules; 0.05 eV in the final-state part alone) and 0.03 eV for O (2%; 8 molecules; 0.05 eV in the final-state part alone). In tests on a few insulators and semiconductors, a line moved by 0.03 eV on average and 0.16 at most with the holes twice as far apart, at the same coverage (21 holes, in PBEsol); by 0.03 eV on average and 0.10 at most with a thicker slab (9 holes, in PBEsol); by 0.01 eV on average and 0.08 at most with a finer k-mesh (15 holes, in PBEsol); by 0.03 eV on average and 0.13 at most with a cutoff of 600 eV and exact projectors (9 holes, in r²SCAN). Between our thin slabs of one compound, the distance of the substrate's own lines from each other varies by up to about 0.4 eV (0.7 in SrTiO₃). No shift of a surface species from a free molecule was checked against measurements, and such a one also has the error of the face's vacuum level. The lines are for this coverage, and include the field of the species in the other cells. In three PBEsol tests outside metals, a quarter of the coverage moved a line by 0.14 to 0.37 eV, or 14 to 27% of the species' change to the vacuum level. A line also depends on its structure: bonds 0.02 Å shorter moved one molecule's Hf 4f by 0.22 eV.", "substrate": {"about": "Its own lines are of a hole on one atom near the clean slab's middle, which is only 5 Å under its outermost atoms, moved by their initial-state shifts to the mean of that element's atoms there.", "binding_energy_eV": {"Zr 3d5/2": {"r²SCAN": 186.1, "HSE06": 186.12, "PBEsol": 185.78}, "O 1s": {"r²SCAN": 534.66, "HSE06": 534.63, "PBEsol": 534.83}}, "standard_deviation_of_those_atoms'_levels_in_r²SCAN_eV": {"Zr": 0.05, "O": 0.22}, "electronic_permittivity_in_the_slab's_middle_in_r²SCAN": 4.9, "change_of_the_vacuum_level_from_the_clean_face's_in_r²SCAN_eV": -0.28}, "lines": [{"line": "Ru 3d5/2", "atom": "Ru1", "which_is": "Ru in Ru(EtCp)2, bonded to 10 C", "atoms_like_it_with_itself": 1, "bond_lengths_ang": {"C": "2.16 to 2.19"}, "height_over_the_clean_face's_outermost_heavy_atom_ang": 3.3, "binding_energy_eV": {"r²SCAN": 285.04, "HSE06": 285.05, "PBEsol": 284.92}, "shifts": [{"from": "free Ru(EtCp)2's Ru bonded to 10 C", "eV": {"r²SCAN": -0.44, "HSE06": -0.43, "PBEsol": -0.51}, "initial-state_part_in_r²SCAN_eV": 0.46, "final-state_part_in_r²SCAN_eV": -0.9}], "in_r²SCAN": {"bader_charge_without_and_with_the_hole_e": [0.6, 0.37], "species'_gain_of_bader_electrons_with_the_hole": 0.08, "correction_for_the_hole's_images_already_included_eV": 3.01}}, {"line": "C 1s", "atom": "C2", "which_is": "C in Ru(EtCp)2, bonded to H, 2 C and Ru, and to Zr of the surface", "atoms_like_it_with_itself": 1, "bond_lengths_ang": {"H": [1.08], "C": [1.43, 1.44], "Ru": [2.17], "surface Zr": [2.89]}, "height_over_the_clean_face's_outermost_heavy_atom_ang": 1.2, "binding_energy_eV": {"r²SCAN": 289.18, "HSE06": 289.28, "PBEsol": 289.27}, "shifts": [{"from": "free Ru(EtCp)2's C bonded to H, 2 C and Ru (the one at 289.87 eV in r²SCAN, 1.43, 1.43 and 2.18 Å from its heavy neighbours)", "eV": {"r²SCAN": -0.69, "HSE06": -0.68, "PBEsol": -0.73}, "initial-state_part_in_r²SCAN_eV": 0.36, "final-state_part_in_r²SCAN_eV": -1.05}], "in_r²SCAN": {"bader_charge_without_and_with_the_hole_e": [-0.26, -1.28], "species'_gain_of_bader_electrons_with_the_hole": 0.09, "correction_for_the_hole's_images_already_included_eV": 2.91}}, {"line": "C 1s", "atom": "C3", "which_is": "C in Ru(EtCp)2, bonded to H, 2 C and Ru", "atoms_like_it_with_itself": 7, "bond_lengths_ang": {"H": [1.08], "C": [1.43, 1.43], "Ru": [2.19]}, "height_over_the_clean_face's_outermost_heavy_atom_ang": 2.5, "binding_energy_eV": {"r²SCAN": 289.35, "HSE06": 289.45, "PBEsol": 289.42}, "shifts": [{"from": "free Ru(EtCp)2's C bonded to H, 2 C and Ru (the mean of 7 such atoms, at 289.81 eV in r²SCAN, which lie from 289.76 to 289.88)", "eV": {"r²SCAN": -0.46, "HSE06": -0.45, "PBEsol": -0.52}, "initial-state_part_in_r²SCAN_eV": 0.44, "final-state_part_in_r²SCAN_eV": -0.9}], "in_r²SCAN": {"bader_charge_without_and_with_the_hole_e": [-0.1, -1.2], "species'_gain_of_bader_electrons_with_the_hole": 0.07, "range_of_the_like_atoms'_initial-state_shifts_from_this_one_eV": [-0.03, 0.07], "correction_for_the_hole's_images_already_included_eV": 2.98}}, {"line": "C 1s", "atom": "C4", "which_is": "C in Ru(EtCp)2, bonded to 3 C and Ru", "atoms_like_it_with_itself": 2, "bond_lengths_ang": {"C": [1.43, 1.43, 1.5], "Ru": [2.18]}, "height_over_the_clean_face's_outermost_heavy_atom_ang": 4.3, "binding_energy_eV": {"r²SCAN": 289.58, "HSE06": 289.69, "PBEsol": 289.69}, "shifts": [{"from": "free Ru(EtCp)2's C bonded to 3 C and Ru", "eV": {"r²SCAN": -0.38, "HSE06": -0.37, "PBEsol": -0.43}, "initial-state_part_in_r²SCAN_eV": 0.44, "final-state_part_in_r²SCAN_eV": -0.82}], "in_r²SCAN": {"bader_charge_without_and_with_the_hole_e": [-0.12, -1.19], "species'_gain_of_bader_electrons_with_the_hole": 0.07, "correction_for_the_hole's_images_already_included_eV": 3.05}}, {"line": "C 1s", "atom": "C5", "which_is": "C in Ru(EtCp)2, bonded to 3 H and C", "atoms_like_it_with_itself": 2, "bond_lengths_ang": {"H": [1.09, 1.09, 1.09], "C": [1.52]}, "height_over_the_clean_face's_outermost_heavy_atom_ang": 4.1, "binding_energy_eV": {"r²SCAN": 289.87, "HSE06": 289.9, "PBEsol": 289.84}, "shifts": [{"from": "free Ru(EtCp)2's C bonded to 3 H and C", "eV": {"r²SCAN": -0.4, "HSE06": -0.39, "PBEsol": -0.45}, "initial-state_part_in_r²SCAN_eV": 0.33, "final-state_part_in_r²SCAN_eV": -0.73}], "in_r²SCAN": {"bader_charge_without_and_with_the_hole_e": [0.04, -1.09], "species'_gain_of_bader_electrons_with_the_hole": 0.06, "correction_for_the_hole's_images_already_included_eV": 3.1}}, {"line": "C 1s", "atom": "C6", "which_is": "C in Ru(EtCp)2, bonded to 2 H and 2 C", "atoms_like_it_with_itself": 2, "bond_lengths_ang": {"H": [1.1, 1.1], "C": [1.5, 1.52]}, "height_over_the_clean_face's_outermost_heavy_atom_ang": 2.8, "binding_energy_eV": {"r²SCAN": 289.93, "HSE06": 289.97, "PBEsol": 289.92}, "shifts": [{"from": "free Ru(EtCp)2's C bonded to 2 H and 2 C", "eV": {"r²SCAN": -0.5, "HSE06": -0.49, "PBEsol": -0.56}, "initial-state_part_in_r²SCAN_eV": 0.37, "final-state_part_in_r²SCAN_eV": -0.87}], "in_r²SCAN": {"bader_charge_without_and_with_the_hole_e": [0.05, -1.1], "species'_gain_of_bader_electrons_with_the_hole": 0.06, "correction_for_the_hole's_images_already_included_eV": 2.99}}, {"line": "Zr 3d5/2", "atom": "Zr7", "which_is": "surface Zr bonded to 6 O, and to C of the species", "atoms_like_it_with_itself": 1, "bond_lengths_ang": {"O": [2.0, 2.06, 2.1, 2.1, 2.22, 2.32], "species C": [2.89]}, "height_over_the_clean_face's_outermost_heavy_atom_ang": -1.6, "binding_energy_eV": {"r²SCAN": 185.86, "HSE06": 185.91, "PBEsol": 185.56}, "shifts": [{"from": "the substrate's own line", "eV": {"r²SCAN": -0.24, "HSE06": -0.22, "PBEsol": -0.22}, "initial-state_part_in_r²SCAN_eV": -0.26, "final-state_part_in_r²SCAN_eV": 0.02}], "in_r²SCAN": {"bader_charge_without_and_with_the_hole_e": [2.62, 2.66], "correction_for_the_hole's_images_already_included_eV": 2.54}}], "agreement_of_the_functionals": {"shifts_whose_sign_they_agree_on": 7, "shifts_whose_sign_they_disagree_on": 0, "their_mean_span": "0.06 eV, or 13% of the shifts' mean size"}, "clean_face's_top_atoms'_binding_energies_in_r²SCAN_eV": ["Zr bonded to 7 O, 1.2 Å deep: 186.55", "Zr bonded to 6 O, 1.7 Å deep: 185.88", "Zr bonded to 7 O, 2.0 Å deep: 186.24"], "structure": {"about": "In Å, with z along the outward normal. The atoms with lines are numbered, and the rest of the species and the slab's nearest atoms follow.", "cell_ang": [[11.97, 0.0, 0.0], [-4.981, 11.115, 0.0], [0.0, 0.0, 27.0]], "atoms": ["Ru1 0.00 0.00 0.00", "C2 0.26 -0.15 -2.15", "C3 -0.42 -1.96 -0.88", "C4 -0.01 1.97 0.94", "C5 -3.04 -2.09 0.76", "C6 -2.96 -1.37 -0.58", "Zr7 -0.32 -0.57 -4.94", "C 1.33 1.48 0.89", "C -0.54 3.23 0.33", "C 0.25 3.70 -0.89", "C -0.76 1.05 1.75", "C 0.11 0.00 2.18", "C 1.41 0.27 1.64", "H 2.15 1.94 0.35", "H -1.59 3.08 0.06", "H -0.53 4.02 1.09", "H 1.27 3.97 -0.63", "H -0.22 4.57 -1.35", "H 0.29 2.89 -1.62", "H -1.81 1.14 1.98", "H -0.15 -0.84 2.80", "H 2.29 -0.33 1.79", "C -1.56 -1.11 -1.06", "C -1.14 0.01 -1.84", "C 0.70 -1.38 -1.54", "H -0.41 -2.89 -0.34", "H -3.48 -0.41 -0.52", "H -3.49 -1.95 -1.34", "H -2.52 -1.52 1.53", "H -2.58 -3.08 0.70", "H -4.08 -2.22 1.06", "H -1.74 0.86 -2.13", "H 0.88 0.57 -2.66", "H 1.70 -1.77 -1.59", "O -0.37 -0.95 -6.91", "O -0.72 1.42 -4.64", "O 1.67 0.05 -5.13", "O -1.59 -2.10 -4.28", "O 0.93 -2.36 -4.55", "O 1.80 2.42 -3.62", "H -4.00 -0.60 -3.14", "O -2.47 -0.08 -5.66", "H -3.03 -3.64 -2.95", "O -1.94 2.99 -3.34", "H 3.28 0.06 -2.95", "H 2.30 3.04 -3.08", "O -4.52 -1.26 -3.61", "H -2.41 3.74 -2.95", "O 3.72 -0.70 -3.34", "H 1.64 -4.33 -3.10", "Zr 0.06 3.43 -4.61", "O -0.93 5.34 -4.25", "O -2.58 -4.41 -3.33", "Zr -2.80 1.96 -5.06", "Zr 2.84 -1.75 -5.06", "Zr -2.13 0.03 -7.77", "Zr -3.39 -2.06 -5.35", "Zr -0.61 -4.00 -4.59"]}, "run_times": ["the ground state of a slab in VASP, in PBEsol and then r²SCAN and then HSE06, with its answer to a field (159 atoms): 3,784 s on 16 vCPUs (AMD EPYC).", "a core hole of a slab in VASP, in PBEsol and then r²SCAN and then HSE06, 7 runs (159 atoms): 2,102 to 3,912 s each on 16 vCPUs (AMD EPYC, Intel Xeon)."]}